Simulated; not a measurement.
{"formula": "Ag4SiS4", "space_group": "C2", "property": "spin–orbit splittings at the band edges", "method": {"name": "r²SCAN with spin–orbit coupling", "program": "dft", "known_error": "In our tests on 11 semiconductors with no atom heavier than tellurium, r²SCAN's split-off energies were typically 5% under the measured ones (in Carrier and Wei, arXiv:cond-mat/0403409), while its gaps are usually too narrow, and its spin splittings have had only one test against measurement (Sakano et al., arXiv:1205.3005)."}, "notes": ["The bands, and so the gap, were made self-consistent with spin–orbit coupling, with no atom moved.", "Coordinates of k are in the reciprocal axes of the conventional cell.", "The remaining notes are on the crystal's structure and ground state.", "r²SCAN puts Cu's and Ag's filled d levels too high, so such a compound's gap is typically 0.6 to 1.1 eV too narrow, and can close."], "structure": {"cell": {"a": 11.273, "b": 6.358, "c": 6.04, "beta": 121.05}, "sites": [["Ag", "2a", 0, 0, 0], ["Ag", "2b", 0, 0.4068, 0.5], ["Ag", "4c", 0.1456, 0.0233, 0.6143], ["Si", "2a", 0, 0.5085, 0], ["S", "4c", 0.1264, 0.6902, 0.3415], ["S", "4c", 0.1464, 0.3121, 0.9682]], "relaxed_in": "r²SCAN", "starting_structure": "a calculated one from the Alexandria database"}, "values": {"r²SCAN_gap_without_the_coupling_eV": 0.77, "r²SCAN_gap_with_the_coupling_eV": 0.76, "valence_top_at": "near k = (1, 0.44, −0.5)", "conduction_bottom_at": "Γ", "valence_spin_splitting_meV": 12, "conduction_spin_splitting_meV": 0, "conduction_spin_splitting_coefficient_α_eV_Å": "under 0.05"}, "ground_state": {"method": "r²SCAN", "program": "dft", "energy_above_hull_meV_per_atom": 87, "magnetic_order": "none"}, "notes_on_the_results": {"notes": ["Without the coupling, neither edge is a threefold level that lies clear of the other bands, so no split-off energy is given.", "Spins at the valence edge: the band's two branches lie 12 meV apart, with their spins along [0 1 0]. The edge is a valley away from the k-points at which time reversal makes them meet, so it has no linear coefficient. Of such points the band comes nearest to the edge at the zone-boundary point k = (0.5, 0.5, −0.5), 8.7 meV lower, near which its branches part by 2αk, with α of 0.09 eV Å roughly along [0 3 1] and next to nothing across it.", "Spins at the conduction edge: the band's two branches lie within 1 meV of each other. Near Γ they have no splitting that is linear in k, or one with a coefficient under 0.05 eV Å. The fit gives about 0.042, which is too small to be resolved here."]}, "run_times": {"this_property": ["r²SCAN+SOC single point with band energies (9 atoms, 72 k-points, with a search for the band edges over many further k-points): 42 s on 16 vCPUs (AMD EPYC)."]}}